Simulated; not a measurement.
{"formula": "Mg4P6N12Te", "space_group": "I-43m", "property": "quasiparticle band gap", "method": {"name": "G₀W₀ from r²SCAN, without phonons or spin–orbit coupling, but for the values that name the coupling", "program": "dft", "known_error": "In our tests on 11 crystals to which it gave over 7 eV, G₀W₀ from r²SCAN missed the measured band gap by 0.45 eV on average and by up to 0.9, and was too wide in all five oxides and too narrow in three of four fluorides."}, "notes": ["For the gap with spin–orbit coupling, each band edge is moved as the coupling moves it in r²SCAN.", "Excitons absorb light below this gap: by some tens of meV in a covalent semiconductor, by up to several tenths of an eV in an oxide, and by 1 to 4 eV where molecular ions or separate groups, such as NO₂⁻ or VO₄³⁻, hold them.", "The DFT code gives the quasiparticle levels, and our own scripts extrapolate them in plane waves and k-points and interpolate them onto a denser mesh of k-points."], "values": {"band_gap_eV": 7.01, "gap_type": "direct", "valence_top_at": "Γ", "conduction_bottom_at": "Γ", "least_direct_gap_eV": 7.01, "numerical_error_eV": 0.06, "quasiparticle_weight_at_valence_top": 0.81, "quasiparticle_weight_at_conduction_bottom": 0.84, "gap_between_the_same_states_in_r²SCAN_eV": 5.49, "gap_between_the_same_states_with_bare_exchange_eV": 12.7, "band_gap_with_spin_orbit_eV": 6.87, "gap_type_with_spin_orbit": "direct, or nearly so", "least_direct_gap_with_spin_orbit_eV": 6.87}, "structure": {"cell": {"a": 8.411}, "sites": [["Mg", "8c", 0.1874, 0.1874, 0.1874], ["P", "12d", 0.25, 0.5, 0], ["N", "24g", 0.1451, 0.1451, 0.4256], ["Te", "2a", 0, 0, 0]], "relaxed_in": "r²SCAN", "starting_structure": "a guess, made by putting other elements into another crystal's structure, and relaxing or resizing it with learned potentials"}, "ground_state": {"method": "r²SCAN", "program": "dft", "energy_above_hull_meV_per_atom": 0, "band_gap_eV": 5.49, "band_gap_with_spin_orbit_eV": 5.36, "magnetic_order": "none"}, "notes_on_the_results": {"notes": ["On 27 k-points, with the screening and the empty bands cut off at 100 eV, G₀W₀'s gap is an unconverged 6.85 eV. Extrapolating the mesh, from 8 and 27 points, changes that by 0.00 eV. Extrapolating the basis, by runs with harder PAW files and cutoffs of up to 260 eV on a coarser mesh, and by a remainder that is fitted to higher cutoffs in small cells, changes it by +0.16 eV. The numerical error is about ±0.06 eV, mostly from the basis."]}, "run_times": {"this_property": ["G₀W₀@r²SCAN quasiparticle energies with their ground state, 5 runs (23 atoms): from 20 s (2 k-points, 749 bands, 100 eV screening cutoff) to 2.3 min (3×3×3 k-mesh, 749 bands, 100 eV screening cutoff) on 4 vCPUs (Intel Xeon), summing to 5.2 min.", "G₀W₀@r²SCAN quasiparticle energies with their ground state (23 atoms, 2 k-points, 2,905 bands, 260 eV screening cutoff): 85 s on 16 vCPUs (Intel Xeon).", "r²SCAN single point with band energies (23 atoms, 32 k-points, bands at 3 k-points): 14 s on 4 vCPUs (Intel Xeon).", "r²SCAN+SOC single point with band energies (23 atoms, 32 k-points, with a search for the band edges over many further k-points): 23 s on 16 vCPUs (Intel Xeon).", "Together these used 51 vCPU-minutes."]}}